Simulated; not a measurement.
{"formula": "AmI2", "space_group": "P2_1/c", "property": "infrared spectrum", "method": {"name": "r²SCAN+rVV10, from the harmonic vibrations at Γ and the Born charges, with those charges from Berry phases, and with the electronic permittivity in HSE06", "program": "dft", "known_error": "In our tests of r²SCAN on 200 measured infrared and Raman lines of 41 crystals, half of the frequencies were within 1.6% and nine in ten within 7%, soft ones worst, but no intensity was compared with a measurement; none of those tests was on a magnet."}, "notes": ["By symmetry, the optical modes are 9Ag + 9Bg, seen in Raman spectra alone; and 8Au + 7Bu, seen in infrared spectra alone.", "Only a few kinds of bond are examined in naming a mode's motion, so it may also stretch others.", "The lines are at their harmonic, transverse frequencies. Stability away from Γ wasn't calculated. Intensities are areas, averaged over directions and for a mole of the formula as it's written. A relative one has the largest as 100, and is null where symmetry forbids the line. Brackets give the direction of the field that is absorbed. Only the main shares of the kinetic energy are given.", "The remaining notes are on the crystal's structure and ground state.", "Nearly all the compounds of Am from which the hull is built are copies of like elements' compounds, so a missing competing phase is likelier than usual.", "In our tests against measurement, r²SCAN bound trivalent americium too weakly, by about 0.8 eV for each Am atom, and tetravalent by 0.4. So it can make americium divalent where it really isn't.", "r²SCAN puts the filled 5f levels of americium too high and the empty ones too low, so the real gap may be much wider than r²SCAN's, as it was by 1.5 to 2 eV in our tests of three dioxides.", "The ground state's two gaps alone don't show whether spin–orbit coupling has inverted the bands.", "With spin–orbit coupling a gap in r²SCAN+rVV10 is usually too narrow, unless the bands are inverted, so it needn't be nearer the real one than the gap without.", "r²SCAN+rVV10 can choose the wrong magnetic order, or give one to a crystal that really has none."], "caution": "Some of these results are doubtful; see the notes after them.", "values": {"infrared_active_lines": 15, "strongest_line_cm-1": 84, "its_intensity_km_per_mol": 37.4, "total_intensity_km_per_mol": 167, "highest_polar_longitudinal_frequency_cm-1": 122, "lines": [{"frequency_cm-1": 35, "symmetry": "Ag", "relative_intensity": null, "raman_active": true, "kinetic_energy": "I 79%, Am 21%"}, {"frequency_cm-1": 36, "symmetry": "Bg", "relative_intensity": null, "raman_active": true, "kinetic_energy": "Am 75%, I 25%"}, {"frequency_cm-1": 38, "symmetry": "Au (∥ b)", "relative_intensity": 2, "raman_active": false, "kinetic_energy": "I 59%, Am 41%"}, {"frequency_cm-1": 41, "symmetry": "Ag", "relative_intensity": null, "raman_active": true, "kinetic_energy": "Am 73%, I 27%"}, {"frequency_cm-1": 42, "symmetry": "Au (∥ b)", "relative_intensity": 0, "raman_active": false, "kinetic_energy": "Am 70%, I 30%"}, {"frequency_cm-1": 44, "symmetry": "Ag", "relative_intensity": null, "raman_active": true, "kinetic_energy": "Am 60%, I 40%"}, {"frequency_cm-1": 46, "symmetry": "Bg", "relative_intensity": null, "raman_active": true, "kinetic_energy": "I 56%, Am 44%"}, {"frequency_cm-1": 47, "symmetry": "Bu (⊥ b)", "relative_intensity": 21, "raman_active": false, "kinetic_energy": "I 81%, Am 19%"}, {"frequency_cm-1": 53, "symmetry": "Bg", "relative_intensity": null, "raman_active": true, "kinetic_energy": "I 50%, Am 50%"}, {"frequency_cm-1": 57, "symmetry": "Au (∥ b)", "relative_intensity": 4, "raman_active": false, "kinetic_energy": "I 60%, Am 40%"}, {"frequency_cm-1": 63, "symmetry": "Ag", "relative_intensity": null, "raman_active": true, "kinetic_energy": "I 69%, Am 31%"}, {"frequency_cm-1": 64, "symmetry": "Bu (⊥ b)", "relative_intensity": 26, "raman_active": false, "kinetic_energy": "I 70%, Am 30%"}, {"frequency_cm-1": 67, "symmetry": "Bg", "relative_intensity": null, "raman_active": true, "kinetic_energy": "Am 66%, I 34%"}, {"frequency_cm-1": 68, "symmetry": "Ag", "relative_intensity": null, "raman_active": true, "kinetic_energy": "I 84%, Am 16%"}, {"frequency_cm-1": 70, "symmetry": "Bu (⊥ b)", "relative_intensity": 22, "raman_active": false, "kinetic_energy": "I 87%", "motion": "stretches Am–I"}, {"frequency_cm-1": 72, "symmetry": "Au (∥ b)", "relative_intensity": 14, "raman_active": false, "kinetic_energy": "I 74%, Am 26%"}, {"frequency_cm-1": 74, "symmetry": "Bg", "relative_intensity": null, "raman_active": true, "kinetic_energy": "I 94%"}, {"frequency_cm-1": 75, "symmetry": "Ag", "relative_intensity": null, "raman_active": true, "kinetic_energy": "I 57%, Am 43%"}, {"frequency_cm-1": 81, "symmetry": "Bg", "relative_intensity": null, "raman_active": true, "kinetic_energy": "I 70%, Am 30%", "motion": "stretches Am–I"}, {"frequency_cm-1": 81, "symmetry": "Ag", "relative_intensity": null, "raman_active": true, "kinetic_energy": "I 73%, Am 27%"}, {"frequency_cm-1": 83, "symmetry": "Bu (⊥ b)", "relative_intensity": 6, "raman_active": false, "kinetic_energy": "Am 73%, I 27%"}, {"frequency_cm-1": 84, "symmetry": "Bu (⊥ b)", "relative_intensity": 100, "raman_active": false, "kinetic_energy": "I 65%, Am 35%", "motion": "stretches Am–I"}, {"frequency_cm-1": 84, "symmetry": "Au (∥ b)", "relative_intensity": 7, "raman_active": false, "kinetic_energy": "I 73%, Am 27%", "motion": "stretches Am–I"}, {"frequency_cm-1": 87, "symmetry": "Au (∥ b)", "relative_intensity": 41, "raman_active": false, "kinetic_energy": "I 83%, Am 17%", "motion": "stretches Am–I"}, {"frequency_cm-1": 91, "symmetry": "Bu (⊥ b)", "relative_intensity": 37, "raman_active": false, "kinetic_energy": "I 79%, Am 21%", "motion": "stretches Am–I"}, {"frequency_cm-1": 102, "symmetry": "Bg", "relative_intensity": null, "raman_active": true, "kinetic_energy": "I 94%", "motion": "stretches Am–I"}, {"frequency_cm-1": 102, "symmetry": "Au (∥ b)", "relative_intensity": 100, "raman_active": false, "kinetic_energy": "I 75%, Am 25%", "motion": "stretches Am–I"}, {"frequency_cm-1": 104, "symmetry": "Ag", "relative_intensity": null, "raman_active": true, "kinetic_energy": "I 86%", "motion": "stretches Am–I"}, {"frequency_cm-1": 109, "symmetry": "Bu (⊥ b)", "relative_intensity": 64, "raman_active": false, "kinetic_energy": "I 88%", "motion": "stretches Am–I"}, {"frequency_cm-1": 109, "symmetry": "Bg", "relative_intensity": null, "raman_active": true, "kinetic_energy": "I 89%", "motion": "stretches Am–I"}, {"frequency_cm-1": 109, "symmetry": "Ag", "relative_intensity": null, "raman_active": true, "kinetic_energy": "I 85%", "motion": "stretches Am–I"}, {"frequency_cm-1": 114, "symmetry": "Au (∥ b)", "relative_intensity": 0, "raman_active": false, "kinetic_energy": "I 94%", "motion": "stretches Am–I"}, {"frequency_cm-1": 117, "symmetry": "Bg", "relative_intensity": null, "raman_active": true, "kinetic_energy": "I 88%", "motion": "stretches Am–I"}]}, "structure": {"cell": {"a": 7.389, "b": 8.207, "c": 7.779, "beta": 97.52}, "sites": [["Am", "4e", 0.2069, 0.0558, 0.3082], ["I", "4e", 0.0865, 0.7241, 0.5025], ["I", "4e", 0.3993, 0.1068, 0.717]], "relaxed_in": "r²SCAN+rVV10", "starting_structure": "a measured one from the Crystallography Open Database"}, "ground_state": {"method": "r²SCAN+rVV10", "program": "dft", "energy_above_hull_meV_per_atom": 0, "magnetic_order": "ferromagnetic"}, "notes_on_the_results": {"notes": ["The field's k-mesh was a little too coarse. So HSE06's response is corrected by half of the change that PBEsol+U shows from that mesh to a converged one, since HSE06's electronic permittivity changed by about that share in our tests. Uncorrected, the mean electronic permittivity is 4.81. In our tests HSE06's electronic permittivity was 5% below the measured one in MnO, and 7 to 25% below PBEsol+U's in four oxides.", "The second strongest line, at 102 cm⁻¹, is 100% as strong as the strongest, so a small error could make them change places.", "The Born charges, as means over directions and each element's atoms, are 2.60 for Am and −1.30 for I. A line's dipole needn't follow from the mean Born charges, since their principal values run from −1.94 to −0.72 for I.", "Spin–orbit coupling more than halves the gap in r²SCAN+rVV10, so these values, which leave it out, may be far off.", "The remaining notes are on the crystal's structure and ground state.", "Its volume ends 6% smaller than in the measured structure from which it began, which is beyond the usual error.", "The gap depends on the magnetic order: on the k-points of the final runs in r²SCAN+rVV10, an order with opposed spins at +4.2 meV per Am has a gap about 0.3 eV wider than the given order's."]}, "run_times": {"this_property": ["r²SCAN+rVV10 finite-difference Γ-point phonons with their ground state (12 atoms, 54 k-points, spin-polarised): 8.4 min on 16 vCPUs (AMD EPYC).", "r²SCAN+rVV10 single point with Berry-phase polarisation, 19 runs (12 atoms, 5×5×5 k-mesh, spin-polarised): 3.0 to 19 min each on 16 vCPUs, summing to 2.9 h.", "HSE06 single point (12 atoms, 3×3×3 k-mesh, spin-polarised): 13 min on 16 vCPUs (Intel Xeon).", "HSE06 DFPT permittivity and Born charges with their ground state (12 atoms, 3×3×3 k-mesh, spin-polarised): 63 min on 32 vCPUs (Intel Xeon).", "PBEsol+U single point (12 atoms, 3×3×3 k-mesh, spin-polarised): 29 s on 4 vCPUs (AMD EPYC).", "PBEsol+U single point (12 atoms, 90 k-points, spin-polarised): 68 s on 16 vCPUs (Intel Xeon).", "PBEsol+U single point with band energies, 2 runs (12 atoms, 90 k-points, spin-polarised): 95 s (bands at 38 k-points) and 2.2 min (bands at 70 k-points) on 16 vCPUs (Intel Xeon).", "PBEsol+U DFPT permittivity and Born charges with their ground state (12 atoms, 3×3×3 k-mesh, spin-polarised): 6.5 min on 16 vCPUs (Intel Xeon).", "PBEsol+U DFPT permittivity and Born charges with their ground state (12 atoms, 36 k-points, 384-point k-mesh for the field's response in a reduced basis, spin-polarised): 5.2 min on 32 vCPUs (Intel Xeon).", "Together these used 92 vCPU-hours."]}}